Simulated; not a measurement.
{"formula": "Ni12PtGa3", "space_group": "P4/mmm", "property": "magnetocrystalline anisotropy and orbital moments", "method": {"name": "r²SCAN with spin–orbit coupling, in the projected form, by second variation, summed by tetrahedra, without the spins' canting", "program": "dft", "known_error": "On 20 ferromagnetic metals in our tests, given their measured structures and orders, it had the measured easy direction for 16 and the anisotropy constant within a factor of two for 10, but another order can reverse its sign. r²SCAN has no unique form for spins that can tilt. On 60 random magnets with small cells, in the DFT code but with smearing, older PAW data and coarser k-meshes, the spin–orbit part in its multicollinear form, which we trust less, differed from the projected form's by a median of 21%, and had the other sign for 6."}, "notes": ["With so heavy an element, second variation can be a third off a self-consistent result.", "The anisotropy is for 0 K, and includes the dipolar energy. We haven't tested the orbital moments against measurements.", "An element's sites are numbered as they come in the structure.", "The remaining notes are on the crystal's structure and ground state.", "r²SCAN can give a metal moments that are too large, or that the real one lacks, and can choose the wrong order."], "structure": {"cell": {"a": 3.569, "c": 14.187}, "sites": [["Ni", "1a", 0, 0, 0], ["Ni", "1b", 0, 0, 0.5], ["Ni", "2g", 0, 0, 0.2525], ["Ni", "4i", 0, 0.5, 0.1288], ["Ni", "4i", 0, 0.5, 0.3763], ["Pt", "1c", 0.5, 0.5, 0], ["Ga", "1d", 0.5, 0.5, 0.5], ["Ga", "2h", 0.5, 0.5, 0.2539]], "relaxed_in": "r²SCAN", "starting_structure": "a calculated one from the Alexandria database"}, "values": {"anisotropy_constant_MJ_per_m3": -2.54, "anisotropy_energy_meV_per_magnetic_atom": -0.22, "easy_plane_at_right_angles_to": "c", "direction_is_clear_of_the_k_point_error": true, "field_that_turns_it_out_of_the_plane_T": 17, "spin_magnetisation_T": 0.37, "orbital_moments_μB": {"spins along c": {"Ni1": 0.003, "Ni2": 0.02, "Ni3": 0.021, "Ni4": 0.041, "Ni5": 0.022, "Pt": 0.119}, "spins along [110]": {"Ni1": 0.031, "Ni2": 0.028, "Ni3": 0.033, "Ni4": 0.023, "Ni5": 0.019, "Pt": 0.154}}}, "ground_state": {"method": "r²SCAN", "program": "dft", "energy_above_hull_meV_per_atom": 21, "magnetic_order": "ferromagnetic"}, "notes_on_the_results": {"notes": ["Spin–orbit coupling is added to the collinear state by second variation. In r²SCAN the spin moments within atomic spheres are Ni1 0.68, Ni2 0.42, Ni3 0.46, Ni4 0.66, Ni5 0.37, Pt 0.40 μB. The magnetic atoms are taken to be those of Ni1, Ni2, Ni3, Ni4, Ni5 and Pt.", "The spins lie in the plane at right angles to c. Along c they cost 0.220 meV per magnetic atom more, so K = −2.54 MJ/m³, to within about 0.17 from the k-points and how they are summed.", "In meV per magnetic atom, the energy along [110] less that along c is made of −0.248 from spin–orbit coupling in second variation with smearing, +0.029 from removing the smearing and −0.001 from the dipolar fields between the atoms (without a sample's shape). Half the change in each element's spin–orbit energy is Ni −0.007, Pt −0.263, Ga +0.000. That splits what two elements cause together equally between them, and would add up to the first part if second order were exact.", "Orbital moments are means over a site's atoms, projected on orthogonalised (Löwdin) atomic orbitals, in second variation, and positive where parallel to the atom's spin.", "As a magnet it has no easy axis, and so no magnetic hardness.", "The dipolar part is summed over the spin density of the run without spin–orbit coupling. It leaves out each atom's field on itself, taking an atom to be all the points that lie nearest to it.", "In its projected form, r²SCAN sees the spin density only along the direction that is being tested, so a tilt of the spins away from that direction has no exchange field. Symmetry lets the spins cant when they lie along some of these directions. The projected form leaves out the energy of that canting, which can exceed the whole anisotropy, and reverse its sign.", "The finest k-mesh has 9,801 points. The directions' energies are summed on it by tetrahedra, which have no smearing but converge more slowly with the k-mesh. The density, the spin and orbital moments and the elements' shares have a Gaussian smearing of 0.1 eV. The PAW data and the cutoff, of 627 eV, are the defaults of the DFT code."]}, "run_times": {"this_property": ["r²SCAN single point (16 atoms, 363 k-points, spin-polarised): 1.8 min on 8 vCPUs (Intel Xeon).", "NumPy and SciPy, dipolar sum over the spin density: 12 s on 8 vCPUs (Intel Xeon).", "r²SCAN single point with force-theorem magnetic anisotropy, continued from the converged state, 2 runs (16 atoms, 363 k-points, spin-polarised): 11 min (2,904-point k-mesh for the non-self-consistent bands) and 28 min (9,801-point k-mesh for the non-self-consistent bands) on 8 vCPUs (Intel Xeon).", "Together these used 5.5 vCPU-hours."]}}